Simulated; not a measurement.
{"formula": "CaMgNiH4", "space_group": "P2_13", "property": "Bader charges", "method": {"name": "r²SCAN, with Bader's analysis of the density", "program": "our DFT code", "known_error": "In our tests on over 100 crystals, our DFT code's and VASP's mean charges of an element differed by 0.01 e in the median, and by about 0.3 e at most, in perchlorates, where our DFT code's match a calculation with all the electrons."}, "notes": ["Sites are numbered by element in the order of the structure's list, and are given only where an element's atoms differ by 0.05 e or more.", "A Bader charge is not an oxidation state: in a salt it's usually smaller, and in an alloy it also counts how the atoms share the space.", "Our own script averages the atoms' charges, and gives any maximum of the density on a bond between two like atoms of a non-metal or metalloid to those atoms.", "The remaining notes are on the crystal's structure and ground state.", "The gap in r²SCAN is typically 20 to 30% too narrow, by our tests."], "values": {"mean_charges_e": {"Ca": 1.49, "Mg": 1.62, "Ni": -0.6, "H": -0.63}, "charges_of_unlike_sites_e": {"H1": -0.58, "H2": -0.64}, "mean_basin_volumes_Å3": {"Ca": 14.2, "Mg": 6.0, "Ni": 17.7, "H": 9.3}}, "structure": {"cell": {"a": 6.697}, "sites": [["Ca", "4a", 0.3212, 0.3212, 0.3212], ["Mg", "4a", 0.6643, 0.6643, 0.6643], ["Ni", "4a", 0.0461, 0.0461, 0.0461], ["H", "4a", 0.9103, 0.9103, 0.9103], ["H", "12b", 0.0483, 0.561, 0.2407]], "relaxed_in": "r²SCAN", "starting_structure": "a calculated one from the Materials Project"}, "ground_state": {"method": "r²SCAN", "program": "our DFT code", "energy_above_hull_meV_per_atom": 0, "magnetic_order": "none"}, "run_times": {"this_property": ["Our DFT code, r²SCAN single point with Bader charges (28 atoms, 128 k-points): 34 s on 4 vCPUs (AMD EPYC)."]}}